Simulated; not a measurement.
{"formula": "MgB2C2", "space_group": "Cmce", "property": "point defect", "of": {"defect": "B vacancy", "site": ["B", "8f", 0, 0.0883, 0.2242]}, "method": {"name": "HSE06 supercell at one k-point, with the atoms held where r²SCAN left them after a search in PBEsol, and corrected for its size", "program": "VASP 6.6.1, with our DFT code for the band gap and the permittivities, our DFT code for the step to the valence-band top, and pydefect 0.10.1 for the correction", "known_error": "This sort of defect wasn't checked systematically, but donors' levels deeper than 0.1 eV were 0.3 eV from measured ones on average, and anion vacancies' 0.5 eV. Any check of this hybrid's levels against measurement, here or in the notes, used r²SCAN's step from the supercell's highest filled level to the valence-band top. None was repeated with the hybrid's own step, which is used here. That step is calculated in our DFT code, and is taken to be the same in VASP."}, "notes": ["Each charge's spin was chosen at a k-point that splits degenerate levels, and in PBEsol unless another came close there, so a higher one may be the true one. Only the nearest neighbours are listed, so longer bonds may be left out.", "The remaining notes are on the crystal's structure and ground state.", "The gap in r²SCAN is typically 20 to 30% too narrow, by our tests."], "caution": "Some of these results are doubtful; see the notes after them.", "values": {"host_band_gap_eV": 1.89, "stable_charges": [3, 2, -1, -2, -3], "further_charges_may_be_stable": true, "transition_levels": [{"charges": "+3/+2", "above_valence_band_eV": 0.69, "below_conduction_band_eV": 1.2}, {"charges": "+2/-1", "above_valence_band_eV": 0.85, "below_conduction_band_eV": 1.04}, {"charges": "-1/-2", "above_valence_band_eV": 1.56, "below_conduction_band_eV": 0.33}, {"charges": "-2/-3", "above_valence_band_eV": 1.68, "below_conduction_band_eV": 0.22}]}, "structure": {"cell": {"a": 10.881, "b": 9.429, "c": 7.413}, "sites": [["Mg", "8d", 0.1523, 0, 0], ["Mg", "8f", 0, 0.221, 0.4893], ["B", "8e", 0.25, 0.0941, 0.25], ["B", "8f", 0, 0.0883, 0.2242], ["B", "16g", 0.1278, 0.1592, 0.7448], ["C", "8e", 0.25, 0.4267, 0.25], ["C", "8f", 0, 0.0795, 0.7696], ["C", "16g", 0.1245, 0.1746, 0.2238]], "relaxed_in": "r²SCAN", "starting_structure": "a calculated one from the Materials Project"}, "ground_state": {"method": "r²SCAN", "program": "our DFT code", "energy_above_hull_meV_per_atom": 0, "magnetic_order": "none"}, "notes_on_the_results": {"notes": ["Charges from +3 to −3 were calculated, in a supercell of 120 atoms whose images lie 10.3 Å apart. There, at one mean-value k-point, away from Γ, VASP relaxed 39 defect structures with PBEsol, and then, with r²SCAN, the best at each charge that the defect held. A relaxation stops, often at its first step in the second functional, once it is predicted to gain under 4 meV more in the first or 8 meV in the second, and that gain is counted. One that runs out of steps may have up to 50 meV left. The size correction (after Kumagai and Oba) uses a static permittivity of 9.4 to 14.5 by axis. Of three sites it is on the one that is lowest at a charge of −3, by 0.72 and 0.99 eV in PBEsol. Its other charges were started only there, and on another site its levels may differ.", "VASP then ran HSE06 on eight of the defect's structures and on the perfect cell, with the atoms held. Those are the states that were stable in r²SCAN or might become so, and the hybrid hasn't tested any other charge. The valence-band top is the perfect cell's highest level, moved by HSE06's own step from its k-point to the true top, and the gap of 1.9 eV is HSE06's by our DFT code. The step from the perfect cell's highest filled level to the valence-band top is 0.09 eV, by two HSE06 runs in our DFT code on r²SCAN's structures: the perfect supercell at its one k-point, and the crystal's own cell on a k-mesh. Having only one k-point shifts that level, usually downwards through the exact exchange, and counting the step from it cancels that error.", "As the Fermi level rises through the gap, the defect's charge goes from +3 to +2, then −1, then −2, then −3. (+3/+2) lies 0.69 eV above the valence-band top and 1.20 eV below the conduction-band bottom. (+2/−1) lies 0.85 eV above the valence-band top and 1.04 eV below the conduction-band bottom. It takes more than one electron at once (negative U), and there the charge +1 lies 0.07 eV higher and 0 lies 0.19 eV higher. (−1/−2) lies 1.56 eV above the valence-band top and 0.33 eV below the conduction-band bottom. (−2/−3) lies 1.68 eV above the valence-band top and 0.22 eV below the conduction-band bottom.", "Counting from the valence-band top, the study from r²SCAN's energies, in the same gap, has (+3/+2) at 0.73 eV; (+2/0) at 0.92 eV; (0/−1) at 0.94 eV; (−1/−2) at 1.68 eV; (−2/−3) at 1.88 eV.", "At a charge of −3, one Mg atom nearby moves 1.6 Å towards the site, and then has 3 C at 2.09 Å. At a charge of −2, with one unpaired electron and 63% of the atoms' spin on two C, one Mg atom nearby moves 1.4 Å towards the site, and then has 3 C at 2.11 to 2.17 Å. At a charge of −1, with two unpaired electrons and 68% of the atoms' spin on three C, one Mg atom nearby moves 1.2 Å towards the site, and then has 4 C at 2.24 to 2.71 Å. At a charge of +2, with one unpaired electron and 56% of the atoms' spin on one C, five B and one Mg, one C atom nearby moves 1.7 Å, into the empty site, and then has 2 C at 1.48 Å. At a charge of +3, one C atom nearby moves 1.7 Å, into the empty site, and then has 2 C at 1.46 Å.", "At a charge of −1 or above, the vacancy's holes can bond the anions around it in many ways. So further starting structures brought those anions together, or moved one towards the empty site. The most promising new structures, if any, were also relaxed in r²SCAN, and count where it finds them clearly lower. A still lower one isn't ruled out. That near the conduction-band bottom, and at so high a charge, (−2/−3) may not lie in the gap at all, given the error of the correction for the cell's size.", "The study in r²SCAN has these doubts, which the hybrid hasn't tested. With the Fermi level at the valence-band top, C on B's site and a distant vacancy of C together cost 0.6 eV less, so there this vacancy may turn into such a pair.", "The charge −2 is stable by only 0.06 eV, which is within this method's error, so it may not be stable at all."]}, "run_times": {"this_property": ["Our DFT code, r²SCAN single point (40 atoms, 32 k-points): 12 s on 4 vCPUs (AMD EPYC).", "Our DFT code, HSE06 single point with band energies (40 atoms, 48 k-points, bands at 3 k-points): 4.1 min on 16 vCPUs (AMD EPYC).", "Our DFT code, r²SCAN single point with band energies (40 atoms, 48 k-points, bands at 4 k-points): 7 s on 16 vCPUs (AMD EPYC).", "Our DFT code, r²SCAN DFPT Γ-point phonons, permittivity and Born charges with their ground state (40 atoms, 72 k-points, further k-points of its own for the field's response): 3.1 min on 16 vCPUs (AMD EPYC).", "pydefect, finite-size charge corrections, 55 runs: 1 to 8 s each on 4 vCPUs, summing to 2.5 min.", "Our DFT code, HSE06 single point of the perfect supercell for the step to the valence-band top (120 atoms, 1 k-point): 35 s on 16 vCPUs (Intel Xeon).", "Our DFT code, HSE06 single point with band edges for the step to the valence-band top (40 atoms, 64 k-points): 70 s on 16 vCPUs (Intel Xeon).", "Its runs, timed or not, include those on the perfect crystal, and the semilocal search for the defect's structures."]}}